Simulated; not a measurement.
{"formula": "CaLaPt4Sn2", "space_group": "P-6m2", "property": "Bader charges", "method": {"name": "r²SCAN, with Bader's analysis of the density", "program": "our DFT code", "known_error": "In our tests on over 100 crystals, our DFT code's and VASP's mean charges of an element differed by 0.01 e in the median, and by about 0.3 e at most, in perchlorates, where our DFT code's match a calculation with all the electrons."}, "notes": ["A Bader charge is not an oxidation state: in a salt it's usually smaller, and in an alloy it also counts how the atoms share the space.", "Our own script averages the atoms' charges, and gives any maximum of the density on a bond between two like atoms of a non-metal or metalloid to those atoms.", "Electrons between the atoms, as in an electride, count as an atom's unless the density has a maximum there.", "The values leave out spin–orbit coupling."], "values": {"mean_charges_e": {"Ca": 1.42, "La": 1.66, "Pt": -1.08, "Sn": 0.62}, "mean_basin_volumes_Å3": {"Ca": 12.7, "La": 20.4, "Pt": 24.1, "Sn": 20.3}}, "structure": {"cell": {"a": 4.573, "c": 9.397}, "sites": [["Ca", "1a", 0, 0, 0], ["La", "1d", "1/3", "2/3", 0.5], ["Pt", "2g", 0, 0, 0.3252], ["Pt", "2h", "1/3", "2/3", 0.1654], ["Sn", "2i", "2/3", "1/3", 0.2367]], "relaxed_in": "r²SCAN", "starting_structure": "a calculated one from the Open Quantum Materials Database"}, "ground_state": {"method": "r²SCAN", "program": "our DFT code", "energy_above_hull_meV_per_atom": 87, "magnetic_order": "none"}, "run_times": {"this_property": ["Our DFT code, r²SCAN single point with Bader charges (8 atoms, 726 k-points): 30 s on 4 vCPUs (AMD EPYC)."]}}